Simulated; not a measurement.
{"formula": "Cs4Tc6Se13", "space_group": "C2/c", "property": "Bader charges", "method": {"name": "r²SCAN+rVV10, with Bader's analysis of the density", "program": "our DFT code", "known_error": "In our tests on over 100 crystals, our DFT code's and VASP's mean charges of an element differed by 0.01 e in the median, and by about 0.3 e at most, in perchlorates, where our DFT code's match a calculation with all the electrons."}, "notes": ["Sites are numbered by element in the order of the structure's list, and are given only where an element's atoms differ by 0.05 e or more.", "A Bader charge is not an oxidation state: in a salt it's usually smaller, and in an alloy it also counts how the atoms share the space.", "Our own script averages the atoms' charges, and gives any maximum of the density on a bond between two like atoms of a non-metal or metalloid to those atoms."], "caution": "The crystal's structure or ground state is in some doubt; see the notes after the results.", "values": {"mean_charges_e": {"Cs": 0.8, "Tc": 0.7, "Se": -0.57}, "charges_of_unlike_sites_e": {"Se1": -0.81, "Se2": -0.53, "Se3": -0.48, "Se4": -0.55, "Se5": -0.63, "Se6": -0.59, "Se7": -0.5}, "mean_basin_volumes_Å3": {"Cs": 37.3, "Tc": 13.5, "Se": 31.3}}, "structure": {"cell": {"a": 10.307, "b": 17.821, "c": 14.144, "beta": 101}, "sites": [["Cs", "8f", 0.1998, 0.019, 0.2709], ["Cs", "8f", 0.2186, 0.3808, 0.4209], ["Tc", "8f", 0.135, 0.2166, 0.0749], ["Tc", "8f", 0.1458, 0.2058, 0.8931], ["Tc", "8f", 0.1534, 0.3385, 0.9767], ["Se", "4e", 0, 0.8623, 0.25], ["Se", "8f", 0.0064, 0.4609, 0.9307], ["Se", "8f", 0.0484, 0.1812, 0.3338], ["Se", "8f", 0.0515, 0.2608, 0.5549], ["Se", "8f", 0.1316, 0.0895, 0.9938], ["Se", "8f", 0.1448, 0.3433, 0.1526], ["Se", "8f", 0.1666, 0.3225, 0.8023]], "relaxed_in": "r²SCAN+rVV10", "starting_structure": "a calculated one from the Open Quantum Materials Database"}, "ground_state": {"method": "r²SCAN+rVV10", "program": "our DFT code", "energy_above_hull_meV_per_atom": 0, "magnetic_order": "none"}, "notes_on_the_results": {"notes": ["The remaining notes are on the crystal's structure and ground state.", "At its size, the gap in r²SCAN+rVV10 is typically 20 to 40% too narrow, by our tests, and can be under half the real one."]}, "run_times": {"this_property": ["Our DFT code, r²SCAN+rVV10 single point with Bader charges (46 atoms, 30 k-points): 1.7 min on 16 vCPUs (AMD EPYC)."]}}